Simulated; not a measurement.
{"material": "amorphous SiO₂/largely crystalline HfO₂ with an oxide layer of 75% Li and 25% W", "family": "dipole layers between amorphous silica and largely crystalline hafnia", "design": {"dopant": "Li", "codopant": "W", "share": 25}, "added_cations_1e14_per_cm2": {"Li": 5.44, "W": 1.81}, "method": "Learned potentials made this structure. NEP89 quenched the two films, and PET-MAD relaxed them, and then, with every mass set to 25 u, melted the middle of the stack at 5000 K, held it at 3200 K for 4.5 ps, cooled it to 1400 K in 9 ps and then to 100 K, and relaxed it. r²SCAN at 500 eV (PAW, Γ point, dipole correction) then relaxed it for up to 12 steps, towards 0.12 eV/Å. Atoms tagged 0 stayed where the potentials put them, and those tagged 2 moved as one body. The undoped stacks' and crystalline oxides' values were calculated beforehand in the DFT code, with the same PAW files. A threshold shift is the vacuum step of a blank, which is the same stack with a layer of HfO₂, less this stack's.", "check_against_measurements": "This method missed its check: for six elements, differences between mean shifts were 0.32 V off, where 0.25 was allowed and predicting no change gives 0.44. That supports a large change's direction, and not its size. The other quantities are unchecked. No measured shift was compared for Li. No measured shift was compared for W.", "limits": "There is no silicon channel, gate metal or fixed charge, and the layer was put at the interface by hand. The potentials have no explicit long-range electrostatics. PET-MAD's energies favour large dipoles more than r²SCAN's do, so it probably exaggerates differences between layers. The slab's free faces can set its gap. The melt's height is fixed by an assumed volume for each oxide, which the added thickness mostly repeats.", "note": "This is one small glass. Its step scatters from glass to glass by 0.6 to 1.2 V, depending on the layer, so only the mean of many is a prediction. A state's shares are as the DFT code divides it among the atoms, and another division would give other shares.", "zero_of_the_shifts": "The blank only adds HfO₂ to HfO₂, which should shift nothing, yet its vacuum step lies 0.26 ± 0.05 V from that of the stack with no layer, for an unknown cause. So the zero of these shifts is unsure by about that much, and those from the blank were mostly more negative than the measured ones.", "threshold_shift_of_all_cells_V": {"mean": -0.741, "standard_error": 0.079, "cells": 127, "mean_from_the_stack_with_no_layer": -0.474}, "r2SCAN": {"vacuum_step_hafnia_less_silica_eV": -0.979, "slab_gap_eV": 3.617, "highest_filled_state_shares": {"O": 0.92, "Si": 0.0, "Hf": 0.06, "Li": 0.02, "W": 0.0}, "lowest_empty_state_shares": {"O": 0.41, "Si": 0.01, "Hf": 0.04, "Li": 0.01, "W": 0.53}, "threshold_shift_V": -0.403, "largest_force_left_eV_per_angstrom": 0.079, "dopants": {"Li": {"effective_coordination_number": 2.94, "oxygen_bond_angstrom": 1.976, "share_of_its_oxygens_on_Si": 0.31, "share_of_its_oxygens_on_Hf": 0.5}, "W": {"effective_coordination_number": 3.88, "oxygen_bond_angstrom": 1.794, "share_of_its_oxygens_on_Si": 0.12, "share_of_its_oxygens_on_Hf": 0.38}}, "Si_O_Si_bridges": 46, "oxygens_on_one_Si": 4, "O_O_bonds": 0}, "structure_from_the_learned_potentials": {"cell_angstrom": [10.5, 10.5, 28.0], "elements": "O O O O O O O O Si O Si O O O Si O Si O O Si O Si O O Si Si Si O O O Si O O O Si O Si O O O Si O O O O O O O O Si Si Si Si O Si O O O O Si O O Si O Si O Si O O O Si Si Hf O O Hf Hf O O O O Hf O O O O O Hf O Hf O O O O Hf O O Hf O Hf O Hf O O O O O O Hf O O O O Hf Hf Hf O Hf O O Hf O O O Hf O Hf O O O Hf Hf O O Hf O Hf O O O Hf O Hf O O Li O Li Li O Li O Li W O O Li W O O O", "tags": "00101010110110110010100000011110010101010110100010100010111100111010101121212222121221211112112121121212221122221211212211212212212211211112121111111111111111111", "positions_angstrom": [[5.346, 7.885, 5.343], [6.791, 5.822, 5.744], [6.516, 10.453, 10.144], [0.037, 2.566, 6.559], [7.018, 6.414, 12.064], [3.437, 4.273, 7.978], [9.538, 7.56, 10.052], [1.665, 0.792, 5.591], [3.89, 8.544, 11.219], [8.145, 1.911, 10.139], [1.586, 2.216, 6.353], [7.259, 4.992, 9.694], [1.37, 8.727, 13.071], [2.336, 8.826, 7.089], [7.793, 0.54, 9.334], [1.87, 2.936, 10.063], [7.77, 0.373, 6.192], [4.191, 5.452, 5.72], [7.909, 3.902, 11.88], [1.474, 7.513, 7.566], [5.326, 4.459, 11.28], [8.383, 5.905, 6.013], [7.542, 0.557, 7.787], [5.347, 9.317, 7.54], [9.937, 8.491, 5.803], [5.214, 8.133, 8.654], [2.143, 9.734, 5.728], [3.239, 7.271, 11.935], [5.403, 8.772, 11.818], [3.965, 8.275, 9.624], [1.889, 2.616, 11.72], [5.153, 6.782, 7.739], [8.458, 3.424, 7.878], [3.495, 2.727, 12.122], [2.932, 2.97, 8.793], [6.017, 2.051, 11.759], [5.375, 6.476, 6.142], [3.795, 9.567, 14.005], [8.534, 5.994, 7.638], [2.967, 9.854, 11.309], [9.028, 3.075, 6.38], [8.546, 1.559, 12.736], [9.937, 5.072, 9.678], [8.937, 9.77, 5.893], [1.436, 1.108, 12.289], [9.098, 7.178, 5.266], [3.725, 9.862, 5.287], [1.899, 6.135, 6.786], [9.029, 10.022, 9.381], [8.52, 4.809, 8.749], [6.679, 8.992, 10.844], [2.922, 4.879, 6.547], [5.168, 9.394, 5.911], [10.449, 7.977, 7.258], [9.411, 9.054, 10.593], [0.84, 8.941, 5.024], [6.548, 7.99, 9.574], [0.935, 3.637, 12.434], [0.271, 9.685, 11.094], [1.814, 7.171, 12.716], [6.382, 10.398, 5.478], [2.355, 1.893, 7.74], [1.53, 10.014, 12.035], [4.33, 2.561, 9.613], [7.61, 2.323, 11.609], [8.192, 1.866, 5.684], [4.769, 2.942, 11.141], [2.261, 3.598, 5.755], [1.428, 7.003, 9.122], [8.988, 4.465, 5.529], [0.221, 6.486, 10.086], [6.838, 5.093, 11.277], [3.878, 2.431, 22.551], [8.115, 9.02, 11.612], [2.59, 4.184, 22.921], [3.123, 5.642, 15.641], [1.213, 4.183, 21.451], [0.091, 9.433, 21.154], [7.871, 5.926, 20.96], [7.865, 9.428, 20.96], [3.954, 7.744, 19.097], [3.875, 9.431, 22.551], [4.256, 5.622, 17.71], [5.344, 5.932, 21.153], [5.029, 7.681, 22.972], [4.265, 2.755, 17.818], [2.617, 9.431, 20.968], [5.666, 4.188, 17.208], [9.38, 9.211, 17.105], [5.435, 7.588, 17.724], [1.17, 2.154, 17.281], [7.835, 7.68, 22.912], [6.651, 0.625, 19.31], [9.226, 7.665, 19.127], [1.212, 7.684, 21.453], [6.547, 9.153, 14.477], [2.584, 0.681, 22.922], [2.793, 9.454, 18.811], [1.429, 9.452, 17.288], [3.881, 5.931, 22.549], [9.127, 0.75, 18.72], [6.464, 4.183, 21.446], [3.807, 0.691, 19.076], [10.276, 7.684, 22.976], [5.031, 4.182, 22.973], [2.587, 7.684, 22.924], [1.323, 0.59, 19.299], [1.823, 4.241, 19.228], [9.124, 9.431, 22.543], [2.621, 5.935, 20.967], [0.093, 2.433, 21.155], [5.34, 9.433, 21.156], [7.088, 2.722, 14.766], [9.126, 2.432, 22.544], [5.327, 0.875, 17.75], [0.138, 0.494, 17.439], [5.027, 0.682, 22.975], [2.492, 2.353, 18.758], [7.834, 0.684, 22.908], [10.274, 0.682, 22.972], [0.146, 7.679, 17.635], [6.713, 7.716, 19.319], [7.837, 4.184, 22.921], [9.681, 6.038, 17.216], [6.457, 0.683, 21.443], [7.867, 2.44, 20.96], [8.04, 9.352, 18.803], [0.096, 5.934, 21.16], [10.278, 4.181, 22.974], [6.806, 5.968, 17.306], [1.21, 0.683, 21.451], [9.125, 5.93, 22.546], [9.703, 3.63, 14.672], [6.695, 4.19, 19.284], [6.46, 7.683, 21.442], [4.712, 7.569, 15.751], [2.688, 6.086, 18.878], [5.167, 0.773, 15.687], [1.392, 7.704, 19.333], [2.619, 2.429, 20.969], [8.282, 5.804, 18.724], [5.341, 2.433, 21.155], [8.013, 2.5, 18.919], [4.794, 4.386, 15.451], [2.03, 6.28, 14.018], [1.021, 4.267, 14.178], [6.786, 2.412, 17.327], [9.951, 4.433, 11.783], [5.102, 2.581, 14.648], [9.244, 3.975, 18.655], [7.971, 9.531, 15.792], [0.758, 6.435, 11.638], [6.486, 7.637, 13.247], [4.955, 9.436, 15.249], [6.696, 9.327, 17.277], [9.288, 0.995, 15.7], [0.342, 4.27, 17.008], [8.715, 2.217, 14.492], [1.928, 6.652, 17.087], [1.908, 4.269, 15.819], [4.256, 9.519, 17.26]]}, "structure_after_r2SCAN": {"cell_angstrom": [10.5, 10.5, 28.0], "elements": "O O O O O O O O Si O Si O O O Si O Si O O Si O Si O O Si Si Si O O O Si O O O Si O Si O O O Si O O O O O O O O Si Si Si Si O Si O O O O Si O O Si O Si O Si O O O Si Si Hf O O Hf Hf O O O O Hf O O O O O Hf O Hf O O O O Hf O O Hf O Hf O Hf O O O O O O Hf O O O O Hf Hf Hf O Hf O O Hf O O O Hf O Hf O O O Hf Hf O O Hf O Hf O O O Hf O Hf O O Li O Li Li O Li O Li W O O Li W O O O", "tags": "00101010110110110010100000011110010101010110100010100010111100111010101121212222121221211112112121121212221122221211212211212212212211211112121111111111111111111", "positions_angstrom": [[5.346, 7.885, 5.343], [6.791, 5.822, 5.744], [6.489, 10.436, 10.157], [0.037, 2.566, 6.559], [6.921, 6.42, 12.06], [3.437, 4.273, 7.978], [9.495, 7.532, 10.007], [1.665, 0.792, 5.591], [3.868, 8.514, 11.233], [8.095, 1.901, 10.176], [1.586, 2.216, 6.353], [7.259, 4.992, 9.699], [1.248, 8.736, 13.018], [2.336, 8.826, 7.089], [7.756, 0.538, 9.343], [1.834, 2.97, 10.034], [7.77, 0.373, 6.192], [4.191, 5.452, 5.72], [7.814, 3.89, 11.893], [1.474, 7.513, 7.566], [5.263, 4.461, 11.24], [8.383, 5.905, 6.013], [7.542, 0.557, 7.787], [5.347, 9.317, 7.54], [9.937, 8.491, 5.803], [5.214, 8.133, 8.654], [2.143, 9.734, 5.728], [3.191, 7.277, 11.998], [5.379, 8.756, 11.83], [3.968, 8.217, 9.642], [1.801, 2.618, 11.682], [5.153, 6.782, 7.739], [8.458, 3.424, 7.878], [3.397, 2.764, 12.11], [2.932, 2.97, 8.793], [5.913, 2.039, 11.746], [5.375, 6.476, 6.142], [3.497, 9.524, 14.061], [8.534, 5.994, 7.638], [2.956, 9.829, 11.305], [9.028, 3.075, 6.38], [8.326, 1.536, 12.826], [9.929, 5.052, 9.672], [8.937, 9.77, 5.893], [1.374, 1.088, 12.199], [9.098, 7.178, 5.266], [3.725, 9.862, 5.287], [1.899, 6.135, 6.786], [8.995, 10.026, 9.369], [8.52, 4.809, 8.749], [6.668, 8.972, 10.861], [2.922, 4.879, 6.547], [5.168, 9.394, 5.911], [10.449, 7.977, 7.258], [9.398, 9.031, 10.546], [0.84, 8.941, 5.024], [6.547, 7.993, 9.572], [0.795, 3.588, 12.406], [0.311, 9.622, 10.946], [1.726, 7.182, 12.719], [6.382, 10.398, 5.478], [2.355, 1.893, 7.74], [1.492, 9.996, 11.97], [4.298, 2.533, 9.617], [7.502, 2.309, 11.628], [8.192, 1.866, 5.684], [4.689, 2.949, 11.146], [2.261, 3.598, 5.755], [1.413, 7.002, 9.119], [8.988, 4.465, 5.529], [0.199, 6.481, 10.07], [6.775, 5.093, 11.268], [3.239, 2.404, 22.701], [8.122, 9.009, 11.594], [1.95, 4.157, 23.071], [2.632, 5.632, 15.784], [0.574, 4.156, 21.601], [-0.548, 9.406, 21.304], [7.231, 5.899, 21.11], [7.226, 9.401, 21.11], [3.332, 7.717, 19.256], [3.236, 9.404, 22.702], [3.657, 5.603, 17.872], [4.705, 5.905, 21.303], [4.39, 7.654, 23.122], [3.649, 2.732, 17.973], [1.978, 9.404, 21.118], [5.077, 4.164, 17.41], [8.798, 9.202, 17.276], [4.83, 7.556, 17.907], [0.566, 2.156, 17.424], [7.196, 7.653, 23.062], [6.02, 0.594, 19.448], [8.615, 7.647, 19.274], [0.573, 7.657, 21.603], [6.152, 9.067, 14.635], [1.945, 0.654, 23.073], [2.196, 9.426, 18.953], [0.843, 9.434, 17.436], [3.242, 5.904, 22.699], [8.505, 0.738, 18.857], [5.825, 4.156, 21.596], [3.182, 0.667, 19.223], [9.636, 7.657, 23.126], [4.392, 4.155, 23.124], [1.948, 7.657, 23.074], [0.697, 0.572, 19.445], [1.216, 4.217, 19.375], [8.484, 9.404, 22.694], [1.982, 5.908, 21.118], [-0.546, 2.407, 21.305], [4.7, 9.406, 21.306], [6.681, 2.722, 14.8], [8.486, 2.405, 22.694], [4.706, 0.862, 17.898], [-0.447, 0.478, 17.604], [4.388, 0.656, 23.126], [1.875, 2.335, 18.911], [7.194, 0.657, 23.059], [9.635, 0.655, 23.123], [-0.456, 7.649, 17.778], [6.095, 7.713, 19.482], [7.197, 4.158, 23.072], [9.095, 5.996, 17.386], [5.818, 0.656, 21.594], [7.228, 2.413, 21.111], [7.432, 9.336, 18.949], [-0.543, 5.907, 21.31], [9.639, 4.154, 23.125], [6.212, 5.944, 17.497], [0.571, 0.656, 21.601], [8.486, 5.903, 22.697], [9.328, 3.601, 14.763], [6.051, 4.145, 19.444], [5.82, 7.656, 21.593], [4.207, 7.55, 15.904], [2.063, 6.061, 19.017], [4.676, 0.712, 15.834], [0.768, 7.663, 19.476], [1.98, 2.402, 21.119], [7.688, 5.785, 18.891], [4.702, 2.406, 21.305], [7.393, 2.474, 19.071], [4.3, 4.365, 15.618], [1.827, 6.309, 14.041], [0.675, 4.139, 14.179], [6.185, 2.393, 17.454], [9.845, 4.364, 11.673], [4.707, 2.576, 14.821], [8.612, 3.956, 18.868], [7.47, 9.511, 15.964], [0.725, 6.43, 11.613], [6.285, 7.587, 13.302], [4.553, 9.376, 15.387], [6.123, 9.268, 17.4], [8.808, 0.985, 15.824], [-0.177, 4.217, 17.008], [8.315, 2.208, 14.582], [1.344, 6.624, 17.211], [1.412, 4.26, 15.864], [3.682, 9.492, 17.414]]}, "run_times": ["melt and quench of 2 cells with the learned potential PET-MAD, 64 runs (161 atoms): 2,930 to 5,419 s each on 4 vCPUs (AMD EPYC, Intel Xeon).", "r²SCAN relaxation, 127 runs (161 atoms): 95 to 744 s each on 16 vCPUs (AMD EPYC, Intel Xeon).", "HSE06 single point, 4 runs (161 atoms): 447 to 603 s each on 16 vCPUs (AMD EPYC, Intel Xeon)."]}